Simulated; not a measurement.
{"formula": "Ir2CuGa", "space_group": "Fm-3m", "property": "optical response and colour of a metal", "method": {"name": "r²SCAN", "program": "dft", "known_error": "In our tests on 21 metals, its reflectance near 633 nm missed the measured one by 4 percentage points in the median, but by 19 to 28 in copper, TiN and AuAl₂, and in an earlier test by 38 in VN."}, "notes": ["The spectrum is that of independent particles, without local fields or spin–orbit coupling. The free electrons' damping isn't calculated, but taken as 0.1 eV. The transitions between bands are smeared by 0.1 eV, and their lifetimes, which would smooth peaks and dips, are left out.", "A reflectance is a flat surface's at normal incidence, and the colour is that of its mirror reflection in daylight. They and ε are means over polarisations. The film is free-standing and has that mean ε, and the sunlight is AM1.5G. The sphere is far smaller than the wavelength, and a value for a range is a mean over photon energy.", "r²SCAN puts the filled d bands of Cu too high, so any transitions from them begin too low, in a true metal by some tenths of an eV.", "The lowest plasmon is taken as the first energy at which ε₁ rises through zero with an ε₂ under 2, or under 5 if that zero is sharp. The strongest peak of energy loss can lie far higher. Over 8 eV ε₁ often grazes zero, so the plasmon can be many eV wide, and another zero could have counted. Its energy hasn't been tested against measurement."], "structure": {"cell": {"a": 5.973}, "sites": [["Ir", "8c", 0.25, 0.25, 0.25], ["Cu", "4a", 0, 0, 0], ["Ga", "4b", 0.5, 0.5, 0.5]], "relaxed_in": "r²SCAN", "starting_structure": "a calculated one from the Alexandria database"}, "values": {"unscreened_plasma_energy_of_free_electrons_eV": 6.44, "lowest_plasmon_eV": 20.48, "interband_onset_eV": null, "reflectance_percent": {"450 nm": 48, "550 nm": 47, "633 nm": 47, "650 nm": 47}, "permittivity_at_633_nm": {"ε1": 0.74, "ε2": 14}, "interband_ε2": {"0.5 eV": 43, "0.75 eV": 43, "1 eV": 22, "1.25 eV": 17, "1.5 eV": 10, "2 eV": 13, "3 eV": 13, "5 eV": 7.0}, "colour_CIELAB": {"L*": 74, "a*": 0, "b*": -1, "C*": 1}, "sunlight_absorbed_by_an_opaque_piece_percent": 38, "daylight_through_a_10_nm_film_percent": 29, "absorption_of_a_small_sphere_in_water_um2_per_um3": {"400 to 700 nm": 17, "700 to 1350 nm": 7.0}, "mean_interband_ε2_from_800_to_2500_nm": 26}, "ground_state": {"method": "r²SCAN", "program": "dft", "energy_above_hull_meV_per_atom": 75, "magnetic_order": "none"}, "notes_on_the_results": {"notes": ["The mean ε₁ first rises through zero at 1.87 eV, but with an ε₂ of 13 that is too damped to count as a plasmon. The lowest zero that is sharp, or has little loss, is the plasmon at 20.48 eV.", "Up to 8 eV, the mean ε₂ of the transitions between bands has local peaks of 15 at 2.4 eV and 8.7 at 6.8 eV. It is already over 1 at 0.3 eV, the lowest energy that is looked at, so no onset is given. A clear window, in which it stays under 1 just above the plasmon, is looked for only where the plasmon lies under 5 eV.", "Between 0.5 and 5 eV, a small sphere of it in water absorbs with its most prominent peak at 1.69 eV, where its cross-section for each volume is 16 μm² per μm³ and ε is −3.8 + 11i. By 5 eV that cross-section has risen further, to 64. The sphere's plasmon needs ε₁ near −3.5 and a small ε₂."]}, "run_times": {"this_property": ["r²SCAN single point with independent-particle optics (4 atoms, 10×10×10 k-mesh, 62 bands, k·p interpolation between the k-points): 33 s on 4 vCPUs (AMD EPYC)."]}}